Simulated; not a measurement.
{"formula": "Cs2CdF4", "space_group": "I4/mmm", "property": "band gap", "method": {"name": "HSE06, without phonons or spin–orbit coupling, but for the values that name the coupling", "program": "dft"}, "notes": ["Coordinates of k are in the reciprocal axes of the conventional cell."], "values": {"band_gap_eV": 6.12, "gap_type": "indirect", "valence_top_at": "zone-boundary point k = (0.5, 0.5, 0.5)", "conduction_bottom_at": "Γ", "least_direct_gap_eV": 7.02, "least_direct_gap_at": "Γ", "band_gap_with_spin_orbit_eV": 6.12}, "structure": {"cell": {"a": 4.484, "c": 14.705}, "sites": [["Cs", "4e", 0, 0, 0.353], ["Cd", "2a", 0, 0, 0], ["F", "4c", 0, 0.5, 0], ["F", "4e", 0, 0, 0.1504]], "relaxed_in": "r²SCAN", "starting_structure": "a calculated one, made by putting other elements into a structure from the Materials Project or the Crystallography Open Database and relaxing it with the learned potential PET-OMat"}, "ground_state": {"method": "r²SCAN", "program": "dft", "energy_above_hull_meV_per_atom": 0, "band_gap_eV": 4.88, "magnetic_order": "none"}, "notes_on_the_results": {"notes": ["Spin–orbit coupling doesn't change the gap in r²SCAN on this structure, and so is taken not to change HSE06's."], "on_the_method": {"known_error": "In our tests on 19 halides to which it gave over 6 eV, HSE06 was 2 eV narrower than the measured gap on average."}}, "run_times": {"this_property": ["HSE06 single point with band energies (7 atoms, 75 k-points, bands at 3 k-points): 18 s on 16 vCPUs (Intel Xeon).", "r²SCAN+SOC single point with band energies (7 atoms, 75 k-points, with a search for the band edges over many further k-points): 8 s on 16 vCPUs (Intel Xeon).", "Together these used 6.9 vCPU-minutes.", "Of these, the runs added for a study of the band edges with spin–orbit coupling (methods run: r²SCAN+SOC) used 2.1 vCPU-minutes.", "A calculation may also rest on runs that weren't added for it."]}}